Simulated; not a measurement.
{"formula": "TlSbP2Se6", "space_group": "P2_1", "property": "refractive index and optical absorption", "method": {"name": "r²SCAN+rVV10 by independent particles, moved to HSE06's gap, without excitons, local fields, phonons or spin–orbit coupling", "program": "dft", "known_error": "In our tests on 54 crystals with direct gaps over 1.2 eV, it missed the refractive index measured below the gap by 3% on average, while Abbe numbers were about a quarter too high, and absorption near the edge was often only half the measured."}, "notes": ["If p, d or f levels of Tl and Sb form a band edge, spin–orbit coupling mixes them, which can brighten a weak or forbidden transition, though not one that parity forbids, and can shrink the spread between polarisations.", "The onsets share the error of HSE06's gap. In our tests on 150 semiconductors to which it gave 1 to 4 eV, HSE06 missed the measured gap by 0.3 eV on average, and was up to about 1 eV too narrow in ionic ones.", "Coordinates of k are in the reciprocal axes of the conventional cell.", "The remaining notes are on the crystal's structure and ground state.", "The gap in r²SCAN+rVV10 is typically 20 to 30% too narrow, by our tests."], "caution": "Some of these results are doubtful; see the notes after them.", "structure": {"cell": {"a": 6.867, "b": 7.917, "c": 9.946, "beta": 90.57}, "sites": [["Tl", "2a", 0.1873, 0, 0.0028], ["Sb", "2a", 0.3176, 0.7172, 0.4847], ["P", "2a", 0.1943, 0.2945, 0.3213], ["P", "2a", 0.3017, 0.5068, 0.1902], ["Se", "2a", 0.0768, 0.7011, 0.7634], ["Se", "2a", 0.086, 0.7041, 0.2254], ["Se", "2a", 0.1533, 0.4147, 0.5238], ["Se", "2a", 0.3394, 0.4115, 0.9924], ["Se", "2a", 0.4214, 0.0967, 0.3208], ["Se", "2a", 0.4315, 0.0873, 0.6967]], "relaxed_in": "r²SCAN+rVV10", "starting_structure": "a calculated one from the Materials Project"}, "values": {"refractive_index_at_long_wavelengths": 3.01, "electronic_permittivity": 9.04, "refractive_index_at_589_nm": 3.56, "refractive_index_at_589_nm_by_polarisation": {"along b": 3.37, "at 7° from a": 3.48, "nearly perpendicular to the ab plane": 3.81}, "birefringence_at_long_wavelengths": 0.266, "birefringence_at_589_nm": 0.437, "abbe_number": null, "onset_of_direct_absorption_at_1_per_μm_eV": 2.24, "onset_above_band_gap_eV": 0.17, "onset_of_direct_absorption_at_10_per_μm_eV": 2.46, "direct_absorption_at_589_nm_per_μm": 0, "efficiency_of_an_ideal_solar_cell_0.5_μm_thick_by_direct_absorption_percent": 16.8}, "ground_state": {"method": "r²SCAN+rVV10", "program": "dft", "energy_above_hull_meV_per_atom": 0, "magnetic_order": "none"}, "notes_on_the_results": {"notes": ["Every transition is moved up by 0.39 eV, which makes the least direct gap 2.12 eV, as in HSE06. The band gap in HSE06 is 2.07 eV, and without phonons nothing is absorbed between the two.", "The transition across r²SCAN+rVV10's least direct gap, at a point near k = (0.43, 0, 0.27), is weak: its Kane energy 2|p|²/m is 0.02 eV, as a mean over polarisations. The first transition at that point whose mean Kane energy is 1 eV or more lies 1.20 eV higher.", "Some polarisation reaches 1 per μm at 2.22 eV, and at 2.31 eV all of them do, a spread of 0.09 eV. The first polarisation lies at 14° from c and the last along b, 90° apart.", "Up to 9 eV, the mean ε₂, smoothed by 0.1 eV, has a peak of 14 at 4.1 eV.", "The mean index rises by 0.5267 from 656 to 486 nm, for an Abbe number of 4.9, which doesn't count, since the crystal absorbs at or near those wavelengths.", "Sunlight (AM1.5G) offers 13.0 mA/cm² above the band gap of 2.07 eV, of which a film 500 nm thick on a mirror, with no reflection at its front, absorbs 10.3. With only the radiative loss of a perfect absorber with that gap, a film's efficiency would be 16.8%.", "Spin–orbit coupling, which is left out, narrows the least direct gap by 0.10 eV, and may move the onsets by as much. The absorption at 589 nm could then be much stronger."]}, "run_times": {"this_property": ["HSE06 single point with band energies (20 atoms, 24 k-points, bands at 8 k-points): 55 s on 32 vCPUs (AMD EPYC).", "r²SCAN+rVV10 single point with independent-particle optics (20 atoms, 36 k-points, 231 bands, k·p interpolation between the k-points): 57 s on 16 vCPUs (AMD EPYC).", "r²SCAN+rVV10 single point with independent-particle optics (20 atoms, 36 k-points, 1 k-point for the optics, 36 empty bands): 38 s on 16 vCPUs (AMD EPYC).", "Together these used 55 vCPU-minutes."]}}